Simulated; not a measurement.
{"formula": "Na3LiAt4", "space_group": "Cmmm", "property": "effective masses", "method": {"name": "r²SCAN+rVV10 without spin–orbit coupling or phonons, as the bare bands' conductivity masses, averaged over each edge's carriers at 300 K", "program": "The DFT code and BoltzTraP2 26.3.1", "known_error": "Without spin–orbit coupling, masses in compounds of Tl, Pb, Bi, Po or At can be far off, and in our tests on two lead chalcogenides were about four times the measured ones or more."}, "notes": ["A carrier's mass is the harmonic mean over directions.", "The distance to the next band is the least at one k-point, among the states within 0.1 eV of the edge.", "Spin–orbit coupling on its heavy atoms can change the masses markedly.", "The remaining notes are on the crystal's structure and ground state.", "Nearly all the compounds of At from which the hull is built are copies of like elements' compounds, so a missing competing phase is likelier than usual.", "Spin–orbit coupling, left out unless a result names it, is strong in At. In our r²SCAN tests it raised four astatides' formation energies by 0.2 eV per At atom, lowered KAtF₄'s by as much, and narrowed the astatides' gaps by up to 0.9 eV.", "The gap in r²SCAN+rVV10 is typically 20 to 30% too narrow, by our tests.", "With spin–orbit coupling a gap in r²SCAN+rVV10 is usually too narrow, so it needn't be nearer the real one than the gap without."], "values": {"electron_mass_mₑ": 0.21, "electron_density_of_states_mass_mₑ": 0.21, "effective_density_of_conduction_states_at_300_K_per_cm3": 2.4e+18, "conduction_bottom_at": "Γ", "distance_to_the_next_conduction_band_eV": 1.17, "hole_mass_mₑ": 1.4, "hole_masses_by_direction_mₑ": {"along c": 1.3, "along b": 1.4, "along a": 1.6}, "hole_density_of_states_mass_mₑ": 4.2, "effective_density_of_valence_states_at_300_K_per_cm3": 2.1e+20, "valence_top_at": "Γ", "distance_to_the_next_valence_band_eV": 0.0}, "structure": {"cell": {"a": 9.193, "b": 12.975, "c": 4.58}, "sites": [["Na", "2a", 0, 0, 0], ["Na", "4f", 0.25, 0.25, 0.5], ["Li", "2b", 0.5, 0, 0], ["At", "4h", 0.2612, 0, 0.5], ["At", "4i", 0, 0.256, 0]], "relaxed_in": "r²SCAN+rVV10", "starting_structure": "a guess, made by putting other elements into another crystal's structure, with its cell estimated from like compounds, by learned potentials and a fit to DFT's volumes"}, "ground_state": {"method": "r²SCAN+rVV10", "program": "dft", "energy_above_hull_meV_per_atom": 7, "magnetic_order": "none"}, "run_times": {"this_property": ["r²SCAN+rVV10 single point with band energies, 2 runs (8 atoms, 32 k-points): 21 s (bands at 1 k-point) and 41 s (bands at 48 k-points) on 4 vCPUs (Intel Xeon).", "r²SCAN+rVV10 single point with band energies, 5 runs (8 atoms, 32 k-points): from 11 s (bands at 254 k-points) to 46 s (bands at 320 k-points) on 16 vCPUs, summing to 2.5 min.", "BoltzTraP2, band interpolation and Boltzmann transport (8 atoms, 8 bands, 796 irreducible k-points): 25 s on 4 vCPUs (AMD EPYC).", "Together these used 45 vCPU-minutes."]}}